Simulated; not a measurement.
{"material": "amorphous Nb₆₁Ti₃₉ oxide", "family": "optical oxide films and glasses", "design": {"base": "Ti", "second": "Nb", "second_percent": 61, "third": null, "third_percent": 0, "fourth": null, "fourth_percent": 0}, "nominal_atomic_percent": {"Nb": 18.46, "O": 69.74, "Ti": 11.8}, "method": "One cell of this glass, which learned potentials quenched from the melt and DFT then relaxed. One cell's values scatter about the glass's. Springs kept the hot anions from pairing. So fast a quench leaves more disorder than a real glass has, and the composition may really crystallise or unmix. VASP then calculated the cells in r²SCAN+rVV10 at one k-point, without spin. A cell counts as relaxed if no force is over 0.15 eV/Å. A learned potential proposes how the ions follow a strain or a field, and directions in which it slides are pinned. That can leave one cell's modulus a fifth too high. The moduli are Voigt's averages, an upper bound. Neighbours are counted within 1.32 times the cation's usual distance to its three nearest anions, and their means are over the cations. The mean bond length averages each kind of bond's median. The formation energy is from the elements' crystals and molecules, whose runs had their own cutoff and k-meshes, with no correction. The electrons' responses are plain r²SCAN's. The spectrum is of independent electrons on a finer mesh, with the empty bands raised by HSE06's shift. Tauc's line is fitted where α is 30,000 to 200,000 per cm, and no gap is given where it ends well below the cells' lowest transitions. The index is at 633 nm, from ε∞ in a finite field, with that spectrum's dispersion.", "check_against_measurements": {"summary": "Against measurements on dense films and bulk glasses of oxides and oxynitrides, this method's mean error, and its root-mean-square error in a change, were: density 1% low and 5% (45 cases); Young's modulus 18% low and 21% (29 cases); index 1% high and 3% (34 cases); dielectric constant κ 3% low and 37% (76 cases); Tauc gap 13% low and 23% (31 cases, and 1 with no value). Over amorphous materials of all sorts, they were 1% high and 2% for 50 bond lengths, and 1% high and 13% for 53 coordination numbers. No formation energy or thermal conductivity was compared.", "properties": {"density": {"bar": "met", "least_change_taken_as_resolved": "12%"}, "Young's modulus": {"bar": "missed, with an error in a change of 21% (23% among films), against a bar of 11% and 64% for predicting no change", "least_change_taken_as_resolved": "26%"}, "refractive index": {"bar": "missed, with an error in a change of 4.1% among films, against a bar of 3.5% and 19% for predicting no change", "least_change_taken_as_resolved": "7%"}, "dielectric constant κ": {"bar": "missed, with an error in a change of 37% (45% among films), against a bar of 15% and 90% for predicting no change", "least_change_taken_as_resolved": "57%"}, "Tauc gap": {"bar": "missed, with an error in a change of 23%, against a bar of 9% and 39% for predicting no change", "least_change_taken_as_resolved": "26%"}, "mean bond length": {"bar": "missed, with an error in a change of 2.7% among films, against a bar of 2% and 22% for predicting no change", "least_change_taken_as_resolved": "4%"}, "mean coordination number": {"bar": "missed, with an error in a change of 13% (15% among films), against a bar of 10% and 69% for predicting no change", "least_change_taken_as_resolved": "17%"}}}, "atoms_in_the_cell": {"Nb": 18, "O": 67, "Ti": 11}, "density_g_per_cm3": 4.321, "youngs_modulus_gpa": 97.721, "mean_coordination": 5.655, "mean_bond_length_angstrom": 1.962, "formation_energy_ev_per_atom": -3.003, "static_dielectric_constant": 23.733, "refractive_index": 2.28, "tauc_gap_ev": 4.175, "bulk_modulus_gpa": 78.18, "shear_modulus_gpa": 37.827, "electronic_dielectric_constant": 4.912, "hse06_gap_between_levels_at_gamma_ev": 4.042, "failures": [], "structure_from_the_learned_potential": {"cubic_cell_side_angstrom": 10.763, "positions_angstrom": {"Nb": [[9.184, 5.362, 9.447], [5.958, 5.54, 4.426], [7.605, 6.695, 1.934], [4.538, 6.109, 10.564], [7.797, 3.771, 6.547], [0.41, 5.544, 2.509], [7.744, 10.059, 1.272], [3.93, 3.007, 8.771], [9.8, 5.853, 5.343], [0.83, 3.298, 10.466], [1.827, 7.753, 0.069], [6.433, 3.306, 1.903], [7.83, 2.135, 9.664], [10.3, 9.594, 5.044], [2.191, 5.895, 5.012], [4.21, 2.854, 5.21], [4.288, 8.191, 4.944], [5.212, 0.184, 6.765]], "O": [[1.378, 6.971, 3.765], [7.512, 5.326, 8.299], [8.96, 0.692, 9.088], [8.429, 8.334, 1.803], [6.58, 0.003, 7.964], [4.921, 1.804, 9.721], [4.739, 4.704, 1.197], [7.304, 10.46, 3.085], [9.472, 6.067, 3.256], [3.268, 1.099, 5.601], [4.623, 4.639, 9.185], [6.728, 7.112, 3.62], [9.527, 4.544, 6.841], [3.698, 10.236, 7.559], [0.596, 9.523, 10.566], [6.142, 6.811, 0.861], [2.103, 3.056, 8.891], [0.119, 4.055, 1.407], [3.0, 7.22, 6.068], [8.313, 2.471, 5.431], [3.778, 7.96, 0.243], [10.513, 9.303, 3.266], [0.729, 6.234, 6.481], [5.686, 9.828, 1.086], [7.058, 3.503, 0.191], [0.37, 1.522, 10.365], [5.882, 1.295, 5.144], [3.85, 0.029, 2.801], [8.667, 5.853, 0.369], [4.582, 2.279, 7.158], [2.284, 4.853, 2.877], [7.083, 4.889, 2.773], [0.391, 4.764, 4.518], [0.286, 4.914, 9.58], [7.805, 9.201, 10.196], [0.879, 0.274, 5.08], [0.527, 6.81, 1.081], [7.054, 0.948, 0.252], [9.941, 9.384, 8.171], [9.298, 3.28, 9.754], [7.542, 2.228, 2.908], [1.235, 0.715, 2.433], [5.041, 3.817, 3.633], [7.862, 5.436, 5.345], [1.99, 8.913, 1.695], [2.482, 3.136, 0.693], [7.462, 8.191, 7.597], [5.558, 9.455, 5.695], [3.054, 4.147, 5.755], [0.953, 9.009, 6.422], [5.914, 4.075, 5.874], [1.564, 7.81, 8.92], [8.785, 10.622, 5.277], [3.455, 10.684, 0.268], [9.452, 0.033, 1.247], [3.035, 2.418, 3.626], [5.268, 7.047, 9.034], [9.7, 6.912, 8.596], [4.148, 6.144, 4.223], [1.198, 0.432, 7.994], [4.884, 2.175, 1.696], [2.665, 5.929, 10.594], [2.979, 9.535, 4.899], [4.451, 8.298, 3.096], [7.144, 2.693, 8.039], [9.658, 7.753, 5.593], [5.635, 6.784, 6.048]], "Ti": [[8.08, 9.619, 8.541], [4.951, 0.734, 0.492], [0.321, 7.711, 7.654], [2.531, 0.584, 3.804], [2.087, 10.514, 6.562], [7.516, 0.999, 4.339], [3.422, 3.639, 2.128], [6.433, 6.764, 7.711], [0.026, 10.758, 9.278], [0.413, 10.133, 1.699], [3.928, 9.297, 1.666]]}}, "structure_relaxed_by_dft": {"cubic_cell_side_angstrom": 10.792, "positions_angstrom": {"Nb": [[9.206, 5.372, 9.478], [5.971, 5.548, 4.425], [7.635, 6.701, 1.951], [4.567, 6.13, 10.596], [7.804, 3.79, 6.582], [0.399, 5.539, 2.517], [7.77, 10.094, 1.28], [3.964, 3.012, 8.798], [9.808, 5.888, 5.361], [0.83, 3.304, 10.485], [1.836, 7.765, 0.067], [6.451, 3.306, 1.888], [7.861, 2.137, 9.704], [10.328, 9.625, 5.055], [2.184, 5.911, 5.017], [4.227, 2.858, 5.226], [4.306, 8.209, 4.964], [5.226, 0.178, 6.783]], "O": [[1.401, 7.007, 3.783], [7.526, 5.344, 8.313], [8.988, 0.694, 9.122], [8.429, 8.362, 1.795], [6.606, 0.014, 7.979], [4.933, 1.802, 9.76], [4.745, 4.713, 1.208], [7.316, 10.519, 3.08], [9.493, 6.089, 3.264], [3.278, 1.108, 5.615], [4.665, 4.637, 9.24], [6.748, 7.132, 3.628], [9.542, 4.576, 6.853], [3.703, 10.257, 7.563], [0.596, 9.538, 10.593], [6.169, 6.822, 0.866], [2.133, 3.071, 8.954], [0.102, 4.072, 1.409], [3.015, 7.249, 6.069], [8.32, 2.489, 5.455], [3.791, 7.978, 0.247], [10.544, 9.333, 3.276], [0.724, 6.268, 6.493], [5.695, 9.854, 1.085], [7.102, 3.538, 0.182], [0.381, 1.52, 10.386], [5.898, 1.288, 5.162], [3.864, 0.031, 2.781], [8.712, 5.88, 0.377], [4.607, 2.284, 7.176], [2.269, 4.861, 2.905], [7.086, 4.899, 2.774], [0.383, 4.796, 4.532], [0.287, 4.932, 9.609], [7.808, 9.255, 10.211], [0.888, 0.27, 5.093], [0.558, 6.818, 1.098], [7.074, 0.974, 0.285], [9.961, 9.407, 8.197], [9.338, 3.285, 9.777], [7.552, 2.248, 2.922], [1.243, 0.692, 2.445], [5.065, 3.819, 3.642], [7.872, 5.462, 5.366], [2.007, 8.93, 1.682], [2.457, 3.146, 0.732], [7.473, 8.199, 7.626], [5.58, 9.468, 5.724], [3.079, 4.162, 5.761], [0.946, 9.035, 6.441], [5.934, 4.083, 5.886], [1.57, 7.816, 8.941], [8.811, 10.657, 5.291], [3.457, 10.707, 0.25], [9.485, 0.035, 1.228], [3.066, 2.416, 3.632], [5.275, 7.063, 9.056], [9.72, 6.916, 8.614], [4.174, 6.165, 4.2], [1.2, 0.409, 8.017], [4.888, 2.203, 1.69], [2.685, 5.948, 10.628], [2.995, 9.574, 4.902], [4.469, 8.329, 3.111], [7.172, 2.709, 8.082], [9.675, 7.78, 5.597], [5.643, 6.796, 6.054]], "Ti": [[8.095, 9.643, 8.552], [4.944, 0.723, 0.514], [0.317, 7.734, 7.686], [2.556, 0.578, 3.81], [2.086, 10.536, 6.572], [7.539, 1.017, 4.358], [3.428, 3.657, 2.141], [6.442, 6.772, 7.723], [0.024, 10.782, 9.309], [0.414, 10.153, 1.699], [3.947, 9.294, 1.674]]}}, "run_times": ["melt and quench on the learned potential PET-MAD-S 1.6 (with VASP's single points, to correct its pressure), 5 runs (96 to 99 atoms): 7,840 to 8,962 s each on 4 vCPUs (AMD EPYC).", "r²SCAN+rVV10 relaxation in VASP, 6 runs (96 to 99 atoms): 415 to 1,875 s each on 16 vCPUs (AMD EPYC, Intel Xeon).", "r²SCAN response to a field in VASP, 4 runs (96 to 99 atoms): 1,986 to 3,618 s each on 16 vCPUs (AMD EPYC, Intel Xeon).", "r²SCAN+rVV10 force constants in VASP, 4 runs (96 to 99 atoms): 623 to 2,877 s each on 16 vCPUs (AMD EPYC, Intel Xeon).", "r²SCAN+rVV10 elastic constants in VASP, 5 runs (96 to 99 atoms): 1,219 to 2,781 s each on 16 vCPUs (AMD EPYC, Intel Xeon).", "HSE06 levels in VASP, 4 runs (96 to 99 atoms): 202 to 334 s each on 16 vCPUs (AMD EPYC, Intel Xeon).", "r²SCAN optical spectrum in VASP, 4 runs (96 to 99 atoms): 692 to 1,001 s each on 16 vCPUs (AMD EPYC, Intel Xeon).", "melt and quench on the learned potential PET-MAD-S 1.6 (96 atoms): 3,905 s on 4 vCPUs (Intel Xeon).", "r²SCAN+rVV10 elastic constants in VASP, with no result: 1,165 s on 16 vCPUs (AMD EPYC)."]}